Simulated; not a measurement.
{"formula": "RbTmSnI6", "space_group": "P312", "property": "refractive index and optical absorption", "method": {"name": "r²SCAN+rVV10 by independent particles, moved to HSE06's gap, without excitons, local fields, phonons or spin–orbit coupling", "program": "our DFT code", "known_error": "We have no test with 4f electrons held in the core, and in our tests on 54 other crystals with direct gaps over 1.2 eV, it missed the refractive index measured below the gap by 3% on average."}, "notes": ["If p, d or f levels of I form a band edge, spin–orbit coupling mixes them, which can shrink the spread between polarisations. The 4f electrons of Tm are held in the core, so every transition from or to them is missing, and the real crystal can absorb light below these onsets.", "The onsets share the error of HSE06's gap. In our tests on six semiconductors with 4f electrons in the core, HSE06's gap was narrower than the measured one, mostly an edge of absorption, by 0.35 eV on average and by up to 0.6.", "Coordinates of k are in the reciprocal axes of the conventional cell.", "The remaining notes are on the crystal's structure and ground state.", "Tm is calculated as trivalent, with its 4f electrons held in the core, so their moment and levels are left out. Its PAW file is pslibrary's, regenerated with an added f projector that was set by agreement with VASP.", "Tm's empty 4f level may really lie below the conduction band, and narrow the gap.", "The gap in r²SCAN+rVV10 is usually too narrow, unless a real 4f level lies inside it.", "With spin–orbit coupling a gap in r²SCAN+rVV10 is usually too narrow, so it needn't be nearer the real one than the gap without.", "The ground state's values with spin–orbit coupling are our DFT code's without it, plus the changes that VASP finds in r²SCAN, since our DFT code can't add it with our PAW files that hold 4f electrons in the core."], "caution": "Some of these results are doubtful; see the notes after them.", "structure": {"cell": {"a": 7.964, "c": 7.529}, "sites": [["Rb", "1a", 0, 0, 0], ["Tm", "1d", "1/3", "2/3", 0.5], ["Sn", "1f", "2/3", "1/3", 0.5], ["I", "6l", 0.0165, 0.3797, 0.266]], "relaxed_in": "r²SCAN+rVV10", "starting_structure": "a calculated one from the Alexandria database"}, "values": {"refractive_index_at_long_wavelengths": 2.1, "electronic_permittivity": 4.39, "refractive_index_at_589_nm": 2.22, "refractive_index_at_589_nm_by_polarisation": {"across c": 2.26, "along c": 2.15}, "birefringence_at_long_wavelengths": 0.071, "birefringence_at_589_nm": 0.105, "abbe_number": 11, "onset_of_direct_absorption_at_1_per_μm_eV": 3.58, "onset_above_band_gap_eV": 0.0, "onset_of_direct_absorption_at_10_per_μm_eV": 3.65, "direct_absorption_at_589_nm_per_μm": 0, "efficiency_of_an_ideal_solar_cell_0.5_μm_thick_by_direct_absorption_percent": 1.0}, "ground_state": {"method": "r²SCAN+rVV10", "program": "our DFT code", "energy_above_hull_meV_per_atom": 34, "magnetic_order_without_4f_moments": "none"}, "notes_on_the_results": {"notes": ["Every transition is moved up by 0.44 eV, which makes the least direct gap 3.58 eV, as in HSE06. That is also its band gap.", "The transition across r²SCAN+rVV10's least direct gap, at a point near k = (0.67, −0.33, 0.27), is allowed: its Kane energy 2|p|²/m is 2.00 eV, as a mean over polarisations (3.0 across c and 0.00 along c).", "Some polarisation reaches 1 per μm at 3.58 eV, and at 3.69 eV all of them do, a spread of 0.11 eV. By axis, it is first reached at 3.58 eV across c and 3.69 eV along c.", "Up to 11 eV, the mean ε₂, smoothed by 0.1 eV, has peaks of 8.4 at 3.9 eV, 6.2 at 5.3 eV, 4.3 at 6.8 eV and 4.4 at 7.7 eV.", "Spin–orbit coupling, which is left out, narrows the least direct gap by an estimated 0.28 eV, and may move the onsets by as much.", "The remaining notes are on the crystal's structure and ground state.", "The ground state's band edges weren't searched for again with spin–orbit coupling, so its gap with that may be too wide."]}, "run_times": {"this_property": ["Our DFT code, HSE06 single point with band energies (9 atoms, 3×3×3 k-mesh, bands at 4 k-points): 1.8 min on 16 vCPUs (Intel Xeon).", "Our DFT code, r²SCAN+rVV10 single point with independent-particle optics (9 atoms, 4×4×4 k-mesh, 141 bands, k·p interpolation between the k-points): 99 s on 4 vCPUs (Intel Xeon).", "Our DFT code, r²SCAN+rVV10 single point with independent-particle optics (9 atoms, 4×4×4 k-mesh, 1 k-point for the optics, 31 empty bands): 67 s on 4 vCPUs (Intel Xeon).", "Together these used 40 vCPU-minutes."]}}